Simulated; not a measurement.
{"film": "amorphous In–Ga oxide (In:Ga = 3:1)", "defect": "one added H", "method": "Plane-wave PAW DFT in VASP 6.6.1, with the potentials In_d, Ga_d_GW, Zn, O and H, at 450 eV, in a periodic amorphous cell of about 72 metal atoms, made self-consistent at the one k-point (¼, ¼, ¼). Each run begins with a rough one in PBEsol, which in a charged cell gives a BRMIX warning, as it starts from neutral atoms. Every run is a single point at a structure that r²SCAN relaxed in our DFT code, in a cell that a learned potential had quenched. A defect's structure is a minimum from a search about one site. It needn't be the lowest there, nor its charge the stable one. The cell has one defect for about 100 O, and a uniform background cancels any charge. Its O are matched to the perfect film's by the least movement, which also names any vacant site, and a distance from the defect is from the nearest of that site and its H. r²SCAN and LAK are meta-GGAs, and HSE06 is a screened hybrid. A quadrupole coupling, as NMR sees it, is C_Q = eQV_zz/h, where V_zz is the largest principal value in size of the electric field gradient at the nucleus, with the atoms at rest and no spin. η is that tensor's asymmetry, from 0 to 1, and near 1 the sign of C_Q means little. Q is 2.85783 for ²H, −25.58 for ¹⁷O, 772 for ¹¹⁵In, 107 for ⁷¹Ga and 122 for ⁶⁷Zn, in mb (Pyykkö, Mol. Phys. 116, 1328, 2018), the last good to 8%. The cores are frozen, so their polarisation is left out. The atoms described are any H, any hydroxyl's O, the nearest metal to any H on metal and, where electrons are trapped, the nearby metal or pair of metals whose spheres gain most s electrons in r²SCAN. Beside an H, those must also match the metals that hold the electrons in our DFT code. If that leaves no O or no metal, the most changed one is added, which is that within 4 Å whose 1s level the defect moves most, up or down. In, Ga and Zn count as bonded to O within 2.65, 2.35 and 2.5 Å, and to H within 2.45, 2.2 and 2.25, and H to O within 1.3.", "film's_making": "The film is modelled by 8 cubic, periodic and stoichiometric cells of 180 atoms, with no surface and no hydrogen of their own. A learned potential cooled each from a melt, at 10 K/ps from 1,900 to 700 K, at no pressure. r²SCAN relaxed the cells to zero pressure, though a cube keeps a shear stress of about 1 GPa, and aged them: it put a vacancy (neutral, and +2) or a proton at each O, or a hydride beside each metal atom, relaxed, undid that and relaxed again, and kept any form that was over 0.04 eV lower with no O–O or metal–metal bond. A wider search can still find lower ones. A sputtered or ALD film isn't made so, and its structure may differ.", "known_errors": "Against PySCF's r²SCAN with all electrons in 11 small molecules, the gradients at In, Ga and Zn were on average 10 to 12% too small with the usual potentials, and 2 to 4% with semicore ones, which free the next s and p shells. With either they were about 4% too small at O, and 3% too large at H. In four cells of amorphous InGaZnO₄, semicore potentials raised In's by 10%, Ga's by 9% and Zn's by 4%. No value here is corrected for that. In five defects' cells with the usual potentials, a cutoff of 600 eV or four k-points moved an element's in r²SCAN by under 1% on average. No larger cell was tried, and no second code has repeated a film.", "lab_check": "Against seven measured couplings of Zn, Ga and O in crystalline oxides and hydroxides, r²SCAN's median miss was 20%, which misses our bar of 15%, LAK's 20% and HSE06's 18%. r²SCAN's were 20 to 26% too small at three Ga, 43% at the one Zn, and up to 17% too large at three O. With semicore potentials, which we tried afterwards, its median miss was 18%. We found none at In or H, or in a film.", "series": "Quadrupole couplings: added H atoms in amorphous In–Ga oxide (In:Ga = 3:1)", "cell": {"name": "cell 2, site 76", "atoms_with_no_defect": "In54 Ga18 O108", "side_Å": 13.36, "film's_density_g/cm³": 6.51}, "charge": "−1", "hydrogen_is": "a hydroxyl", "atoms_within_4_Å_of_the_defect_or_described_below,_by_their_numbers_in_this_cell,_xyz_in_Å": "H 180: 0.00 0.00 0.00; O 145: -0.82 0.54 0.01; O 152: 1.64 -0.66 0.48; In 43: 0.83 -0.22 2.51; In 42: -1.76 0.51 -1.97; In 1: -2.50 -0.45 0.90; O 147: -0.98 -1.32 2.22; Ga 56: 2.57 0.99 0.44; O 96: 1.49 1.67 1.79; O 163: 0.05 1.29 -2.69; O 76: 2.33 1.57 -1.25; In 44: -0.82 2.75 1.50; O 99: -2.90 -1.06 -1.06; Ga 64: 1.80 0.39 -2.72; Ga 71: 2.69 -1.87 -0.40; O 148: -0.20 3.50 -0.30; O 160: -0.93 -3.42 0.05; O 127: 2.58 -1.23 -2.17; Ga 66: -0.71 -3.11 1.80; Ga 55: 0.08 3.05 -2.08; O 113: -0.33 -2.66 -2.63; O 166: -2.92 2.09 -1.40; Ga 61: -1.50 1.56 3.65", "about_this_form": ["Its H is bonded as at charge +1, and metals nearby trap the two further electrons. Except in Ga-rich films with no In, such forms nearly always lie over their site's form at +1 in HSE06, even with the Fermi level at the conduction edge.", "The film doesn't go back once this defect is undone, so its changes include a lasting rearrangement."], "nuclei": [{"nucleus": "²H of atom 180", "is": "a hydroxyl's H", "neighbours_(and_how_many_O_each_metal_has)": "nearest O at 0.982 and 1.83 Å; its O has In at 2.15 Å (5 O), In at 2.19 Å (5 O)", "C_Q_MHz": {"r²SCAN": 0.241, "LAK": 0.24, "HSE06": 0.242}, "η": {"r²SCAN": 0.05, "LAK": 0.05, "HSE06": 0.05}}, {"nucleus": "¹⁷O of atom 145", "is": "a hydroxyl's O", "neighbours_(and_how_many_O_each_metal_has)": "In at 2.15 Å (5 O), In at 2.19 Å (5 O); H at 0.982 Å", "from_the_defect_Å": 0.98, "in_the_perfect_film": "Ga at 1.91 Å (4 O), In at 2.03 Å (6 O), In at 2.11 Å (5 O), In at 2.34 Å (6 O)", "moved_from_there_Å": 2.22, "in_the_perfect_film_in_r²SCAN": {"C_Q_MHz": 2.44, "η": 0.54}, "C_Q_MHz": {"r²SCAN": -5.77, "LAK": -6.02, "HSE06": -5.78}, "η": {"r²SCAN": 0.27, "LAK": 0.23, "HSE06": 0.29}}, {"nucleus": "¹¹⁵In of atom 44", "is": "a metal with a share of the trapped electrons", "neighbours": "O at 2.05, 2.19, 2.28 and 2.57 Å; nearest metal Ga at 2.56 Å", "from_the_defect_Å": 3.24, "in_the_perfect_film": "O at 2.03, 2.07, 2.09, 2.10, 2.55 and 2.56 Å; nearest metal Ga at 3.09 Å", "moved_from_there_Å": 0.33, "s_electrons_gained_in_r²SCAN": 0.15, "in_the_perfect_film_in_r²SCAN": {"C_Q_MHz": -206, "η": 0.49}, "C_Q_MHz": {"r²SCAN": -518, "LAK": -529, "HSE06": -548}, "η": {"r²SCAN": 0.22, "LAK": 0.21, "HSE06": 0.22}}, {"nucleus": "⁷¹Ga of atom 61", "is": "a metal with a share of the trapped electrons", "neighbours": "O at 1.85, 1.88 and 1.93 Å; nearest metal In at 2.56 Å", "from_the_defect_Å": 4.25, "in_the_perfect_film": "O at 1.81, 1.84, 1.86 and 1.91 Å; nearest metal Ga at 3.04 Å", "moved_from_there_Å": 0.48, "s_electrons_gained_in_r²SCAN": 0.07, "in_the_perfect_film_in_r²SCAN": {"C_Q_MHz": 19.9, "η": 0.41}, "C_Q_MHz": {"r²SCAN": -13.2, "LAK": -14.0, "HSE06": -13.6}, "η": {"r²SCAN": 0.52, "LAK": 0.45, "HSE06": 0.52}}], "other_atoms_within_4_Å": {"columns": "the atom (and its neighbours), its distance from the defect in Å, C_Q in MHz in the perfect film in r²SCAN, the same here in r²SCAN, LAK and HSE06, and η here in r²SCAN", "rows": ["O 152 (InGa2) 1.83 5.27 4.16 3.90 4.33 0.54", "In 43 (5 O, was 6 O) 2.65 141 -119 -117 -125 0.71", "In 42 (5 O) 2.69 -177 224 223 235 0.51", "In 1 (5 O) 2.70 -123 131 129 136 0.71", "O 147 (In3Ga) 2.76 2.75 2.63 2.44 2.78 0.30", "Ga 56 (4 O) 2.79 18.3 23.3 23.4 23.8 0.21", "O 96 (In3Ga) 2.87 3.28 3.39 3.11 3.62 0.56", "O 163 (InGa2, was In2Ga2) 2.98 3.83 3.90 3.65 4.06 0.88", "O 76 (InGa2) 3.07 4.77 5.00 4.62 5.24 0.18", "O 99 (In3) 3.27 4.73 -2.17 -1.99 -2.33 0.80", "Ga 64 (5 O) 3.28 -17.5 -19.5 -19.7 -20.3 0.53", "Ga 71 (4 O) 3.30 15.2 15.6 15.6 16.2 0.77", "O 148 (In3Ga, was In2Ga) 3.52 -4.70 -4.09 -3.87 -4.21 0.33", "O 160 (In2Ga) 3.54 4.65 5.23 4.82 5.48 0.40", "O 127 (Ga3) 3.58 7.32 6.89 6.48 7.07 0.17", "Ga 66 (4 O) 3.66 -18.9 -17.2 -17.2 -18.0 0.55", "Ga 55 (4 O) 3.69 13.6 11.6 11.6 12.0 0.48", "O 113 (In2Ga) 3.75 2.78 3.19 2.94 3.30 0.28", "O 166 (In3) 3.86 2.79 3.69 3.38 3.89 0.63"]}, "run_times": ["r²SCAN ground state, with core levels and field gradients, in VASP, 2 runs (180 to 181 atoms): 739 to 904 s each on 16 vCPUs (AMD EPYC).", "LAK ground state, with core levels and field gradients, in VASP (181 atoms): 1,041 s on 16 vCPUs (Intel Xeon).", "HSE06 ground state, with core levels and field gradients, in VASP (181 atoms): 2,707 s on 16 vCPUs (Intel Xeon)."]}